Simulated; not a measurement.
{"formula": "Ca8PN4", "space_group": "F-43m", "property": "electric field gradients and quadrupole couplings", "method": {"name": "r²SCAN", "program": "dft", "known_error": "In our tests on 74 crystals, none a known magnet or with a U, 83 quadrupole couplings lay typically 10% from the measured ones, but small ones can be far off, and in four salts with nearly degenerate d orbitals Fe's Mössbauer splittings were mostly 1.6 to 3 times too large."}, "notes": ["The gradients are for atoms at rest. Vzz is the tensor's principal value of largest size. A coupling is the size of eQVzz/h, for the isotope's tabulated quadrupole moment Q (Stone, IAEA, INDC(NDS)-0833, 2021). A site's number counts its element's sites in the structure's order.", "The gradients are those of the magnetic state, whose order, uneven filling of the orbitals or slight distortion can give a site a gradient or an asymmetry that the structure's symmetry forbids. Where it makes a site's atoms differ, the largest is given. An NQR line leaves out the hyperfine field of that order, which would split it.", "The remaining notes are on the crystal's structure and ground state.", "r²SCAN can choose the wrong magnetic order, or give one to a crystal that really has none."], "caution": "The crystal's structure or ground state is in some doubt; see the notes after the results.", "values": {"sites": {"Ca1": {"Vzz_1e21_V_per_m2": -0.6, "asymmetry": 0.0, "isotope": "43Ca", "quadrupole_coupling_size_MHz": 0.595, "highest_NQR_line_MHz": 0.127}, "Ca2": {"Vzz_1e21_V_per_m2": 2.72, "asymmetry": 0.0, "isotope": "43Ca", "quadrupole_coupling_size_MHz": 2.68, "highest_NQR_line_MHz": 0.574}, "P": {"Vzz_1e21_V_per_m2": 0.0}, "N": {"Vzz_1e21_V_per_m2": -0.83, "asymmetry": 0.0, "Vzz_axis": "along ⟨111⟩", "isotope": "14N", "quadrupole_coupling_size_MHz": 0.409, "highest_NQR_line_MHz": 0.306}}}, "structure": {"cell": {"a": 10.54}, "sites": [["Ca", "16e", 0.1452, 0.1452, 0.1452], ["Ca", "16e", 0.6073, 0.6073, 0.6073], ["P", "4a", 0, 0, 0], ["N", "16e", 0.3771, 0.3771, 0.3771]], "relaxed_in": "r²SCAN", "starting_structure": "a calculated one from the Alexandria database"}, "ground_state": {"method": "r²SCAN", "program": "dft", "energy_above_hull_meV_per_atom": 103, "magnetic_order": "ferromagnetic", "kind_of_order_is_decided_in_this_method": false}, "notes_on_the_results": {"notes": ["Among the atoms of N, Vzz lies along 4 different directions.", "By Löwdin's projections, N's p orbital along the axis of Vzz holds 1.45 electrons, and the two across it 1.46 each on average. These counts move charge from anions to cations, so they compare only between sites with like neighbours, and to about 0.03 electron. In our tests an imbalance of under 0.2 electron followed the gradient poorly.", "The remaining notes are on the crystal's structure and ground state.", "The magnetic order is undecided, since a rougher run with opposed spins, which are slight within the atomic spheres, ended near or below parallel spins and wasn't followed up.", "In r²SCAN, a gap as narrow as this crystal's is often half the real one, or less."]}, "run_times": {"this_property": ["r²SCAN single point with electric field gradients (13 atoms, 5×5×5 k-mesh, spin-polarised): 42 s on 4 vCPUs (Intel Xeon).", "r²SCAN single point (13 atoms, 5×5×5 k-mesh, spin-polarised): 55 s on 4 vCPUs (Intel Xeon).", "Together these used 6.5 vCPU-minutes."]}}